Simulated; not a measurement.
{"formula": "BaAg6Bi2", "space_group": "P4/mmm", "property": "relaxed structure and formation energy", "method": {"name": "r²SCAN+rVV10", "program": "dft"}, "notes": ["A learned potential took the relaxation's first steps, and DFT finished it. No distortion of lower symmetry was looked for, except any that an order of spins or orbitals brings, so the crystal may be unstable against one.", "The values with spin–orbit coupling rest on a further run, with no atom moved. All the others leave it out.", "The hull is built from a list of measured and predicted phases of these elements, in the same method. Most of those were relaxed by a learned potential and then loosely by DFT, which in a few left the potential's cell as it was.", "In our tests the cohesive energies of 22 transition metals missed by 0.4 eV per atom on average, and a compound carries its elements' errors in proportion.", "Without spin–orbit coupling, which lowers free atoms of Tl, Pb, Bi and Po, the cohesive energy is too high.", "The states at the Fermi level are averaged over about 0.1 eV.", "A label such as Ag1 counts that element's sites, in the structure's order.", "The formation energy is relative to bcc Ba, fcc Ag and rhombohedral Bi.", "Our list of phases has no other structure of this formula, so none was compared."], "structure": {"cell": {"a": 4.712, "c": 9.734}, "sites": [["Ba", "1a", 0, 0, 0], ["Ag", "1b", 0, 0, 0.5], ["Ag", "1d", 0.5, 0.5, 0.5], ["Ag", "4i", 0, 0.5, 0.3403], ["Bi", "2h", 0.5, 0.5, 0.1687]], "relaxed_in": "r²SCAN+rVV10", "before_relaxation": {"source": "a calculated one from the Alexandria database", "space_group": "P4/mmm", "cell": {"a": 4.773, "c": 9.942}, "sites": [["Ba", "1a", 0, 0, 0], ["Ag", "1b", 0, 0, 0.5], ["Ag", "1d", 0.5, 0.5, 0.5], ["Ag", "4i", 0, 0.5, 0.3379], ["Bi", "2h", 0.5, 0.5, 0.1655]]}}, "values": {"formation_energy_eV_per_atom": -0.207, "energy_above_hull_meV_per_atom": 66, "cohesive_energy_eV_per_atom": 3.13, "band_gap_eV": 0.0, "states_at_fermi_level_per_eV_per_atom": 0.32, "unenhanced_sommerfeld_coefficient_mJ_per_K2_per_mol_of_atoms": 0.74, "density_g_per_cm3": 9.24, "volume_Å3_per_atom": 24.01, "magnetic_order": "none", "formation_energy_with_spin_orbit_eV_per_atom": -0.2, "band_gap_with_spin_orbit_eV": 0.0, "states_at_fermi_level_with_spin_orbit_per_eV_per_atom": 0.29, "dimensions_of_bonding": 3, "is_polar": false, "nearest_neighbours_Å": {"Ag–Ag": 2.82, "Ag–Bi": 2.89, "Ba–Bi": 3.71}, "neighbours": {"Ba": "8 Bi at 3.71 Å and 8 Ag at 4.06 Å", "Ag1": "8 Ag at 2.82 Å [cube]", "Ag2": "8 Ag at 2.82 Å and 2 Bi at 3.22 Å", "Ag3": "9 Ag (4 at 2.82, 1 at 3.11 and 4 at 3.33 Å), 2 Bi at 2.89 Å and 2 Ba at 4.06 Å", "Bi": "5 Ag (4 at 2.89 and 1 at 3.22 Å), 1 Bi at 3.28 Å and 4 Ba at 3.71 Å"}, "lowest_mixture_of_other_formulas": [{"formula": "Ag", "share_of_atoms": 0.667}, {"formula": "BaBi2", "space_group": "P2_1/m", "share_of_atoms": 0.333, "formation_energy_eV_per_atom": -0.817, "structure_is_by_analogy": true}], "energy_above_that_mixture_meV_per_atom": 66}, "notes_on_the_results": {"notes": ["The relaxed crystal is itself among the listed phases, one from Alexandria.", "No lower state came from starting with parallel or opposed spins."], "on_the_method": {"known_error": "On compounds with a large volume per atom in our tests, it missed measured formation enthalpies by 0.06 eV per atom and volumes by 1.7% on average. Its competing phases and elements may have used any of our builds. Put on one zero, their energies agreed within 0.13 meV per atom in nine of ten, but about one magnetic run in fifty ended in another state."}}, "run_times": {"relaxation_and_ground_state": ["The learned potential PET-MAD, first guess at the structure, which DFT may not use (9 atoms): 12 s on 4 vCPUs (Intel Xeon).", "r²SCAN+rVV10 single point, 7 runs (9 atoms): from 13 s (144 k-points, light settings) to 24 s (432 k-points) on 4 vCPUs (AMD EPYC), summing to 2.1 min.", "r²SCAN+rVV10 single point, 4 runs (18 atoms, 72 k-points, spin-polarised, light settings): 11 to 14 s each on 16 vCPUs (AMD EPYC), summing to 51 s.", "r²SCAN+rVV10 relaxation (9 atoms, 192 k-points, 5 steps): 9 s on 16 vCPUs (AMD EPYC).", "r²SCAN+rVV10 single point with band energies (9 atoms, 196 k-points, bands at 121 k-points): 11 s on 16 vCPUs (Intel Xeon).", "r²SCAN+rVV10 single point with density of states (9 atoms, 108 k-points, 864-point k-mesh for the density of states): 12 s on 16 vCPUs (AMD EPYC).", "r²SCAN+rVV10+SOC single point with density of states (9 atoms, 108 k-points, 864-point k-mesh for the density of states): 29 s on 16 vCPUs (AMD EPYC).", "Together these used 39 vCPU-minutes."]}}